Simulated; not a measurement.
{"formula": "MgAl2Te4", "space_group": "I-42m", "property": "Pockels effect", "method": {"name": "r²SCAN perturbation theory for χ⁽²⁾, the Raman tensors and the Born charges, and r²SCAN+rVV10 finite displacements for the vibrations at Γ, in a clamped cell at 0 K and at low optical frequency", "program": "The DFT code, with our own scripts for combining those by Veithen, Gonze and Ghosez's formula", "known_error": "In our tests on ten bulk crystals with gaps over 1.5 eV in r²SCAN, a main entry was typically 16% from the measured one and 0.6 to 1.3 times it, but three or four times off against films of AlN and GaN, and other entries were rougher."}, "notes": ["r is in Voigt's notation, with x, y and z along a, b and c. Symmetry gives the entries that aren't listed, and all change sign in the inverted crystal.", "Each largest value is over all polarisations of the light and directions of the field. The field's sense, which isn't given, is the one that makes r positive, and its parts' signs follow that.", "A field E changes the refractive index n by −n³rE/2.", "A direction in square brackets is a lattice vector's.", "The values leave out spin–orbit coupling.", "The remaining notes are on the crystal's structure and ground state.", "The gap in r²SCAN+rVV10 is typically 20 to 30% too narrow, by our tests.", "With spin–orbit coupling a gap in r²SCAN+rVV10 is usually too narrow, so it needn't be nearer the real one than the gap without."], "caution": "The crystal's structure or ground state is in some doubt; see the notes after the results.", "structure": {"cell": {"a": 5.959, "c": 12.593}, "sites": [["Mg", "2a", 0, 0, 0], ["Al", "4d", 0, 0.5, 0.25], ["Te", "8i", 0.2279, 0.2279, 0.3759]], "relaxed_in": "r²SCAN+rVV10", "starting_structure": "a calculated one from the Alexandria database"}, "values": {"largest_r_pm_per_V": 2.02, "largest_n3r_pm_per_V": 32.8, "largest_n3r_over_the_permittivity_along_the_field_pm_per_V": 3.89, "of_the_largest_r": {"light_polarised": "at θ = 59° from z and φ = 45° from x", "field": "at θ = 47° from z and φ = 45° from x", "electrons_part_pm_per_V": 2.17, "ions_part_pm_per_V": -0.16, "clamped_permittivity_along_the_field": 8.53, "vibrations_that_give_most": [{"frequency_cm-1": 271, "part_pm_per_V": -0.36, "kinetic_energy": "72% on Al, 16% on Te and 12% on Mg"}, {"frequency_cm-1": 94, "part_pm_per_V": 0.23, "kinetic_energy": "90% on Te"}, {"frequency_cm-1": 64, "part_pm_per_V": 0.18, "kinetic_energy": "88% on Te"}]}, "of_the_largest_n3r_over_the_permittivity": {"light_polarised": "at θ = 67° from z and φ = 45° from x", "field": "along [111]", "refractive_index": 2.542, "r_pm_per_V": 1.99, "electrons_part_pm_per_V": 2.06, "ions_part_pm_per_V": -0.07, "clamped_permittivity_along_the_field": 8.38, "vibrations_that_give_most": [{"frequency_cm-1": 94, "part_pm_per_V": 0.32, "kinetic_energy": "90% on Te"}, {"frequency_cm-1": 271, "part_pm_per_V": -0.22, "kinetic_energy": "72% on Al, 16% on Te and 12% on Mg"}]}, "r_pm_per_V": {"r63": 1.88, "r41": 1.66}, "electrons_parts_pm_per_V": {"r63": 1.83, "r41": 1.94}, "ions_parts_pm_per_V": {"r63": 0.05, "r41": -0.28}, "refractive_indices_for_light_polarised": {"across c": 2.554, "along c": 2.478}}, "ground_state": {"method": "r²SCAN+rVV10", "program": "dft", "energy_above_hull_meV_per_atom": 17, "magnetic_order": "none"}, "notes_on_the_results": {"notes": ["The electrons' response keeps r²SCAN's own gap, which is about 2.0 eV on its k-mesh, though a mesh can miss the band edges. The cell is clamped, as above its acoustic resonances, so the part that a piezoelectric strain adds is left out.", "The product n³r is largest for about the same light and field as r.", "The remaining notes are on the crystal's structure and ground state.", "The crystal lies 17 meV per atom above another structure of this formula, one built by analogy with a form of ZnAl₂Te₄, in space group I-4."]}, "run_times": {"this_property": ["r²SCAN DFPT Raman tensors and χ⁽²⁾ with their ground state (7 atoms, 4×4×4 k-mesh, 6×6×6 k-mesh for the density and further k-points of its own for the field's response): 5.3 min on 16 vCPUs (AMD EPYC).", "r²SCAN+rVV10 finite-difference Γ-point phonons with their ground state (7 atoms, 75 k-points): 33 s on 16 vCPUs (Intel Xeon).", "r²SCAN DFPT permittivity and Born charges with their ground state (7 atoms, 75 k-points, further k-points of its own for the field's response): 67 s on 4 vCPUs (Intel Xeon).", "Together these used 99 vCPU-minutes."]}}